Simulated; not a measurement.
{"formula": "TiCu2P2", "space_group": "P-3m1", "property": "plasma frequency and Fermi velocity", "method": {"name": "r²SCAN", "program": "The DFT code and BoltzTraP2 26.3.1", "known_error": "In our tests on 28 metals, its plasma frequencies missed the measured ones by 13% in the median and were mostly too high, most of all in the magnets Fe and FeSn, at 1.7 and 2.6 times the measured."}, "notes": ["BoltzTraP2 interpolated the bands from 949 irreducible k-points. The sums over the Fermi surface are at 300 K, without spin–orbit coupling. The plasma frequency is Drude's, unscreened. All electrons are taken to have one mean free path λ, which isn't calculated. Correlations that make electrons heavier are left out."], "values": {"plasma_frequency_eV": 2.46, "rms_fermi_velocity_1e5_m_per_s": 4.29, "resistivity_times_mean_free_path_1e-16_ohm_m2": 37.4, "lowest_plasma_frequency_eV": 2.14, "highest_plasma_frequency_eV": 2.99, "resistivity_times_mean_free_path_along_best_axis_1e-16_ohm_m2": 25.7, "resistivity_times_mean_free_path_along_worst_axis_1e-16_ohm_m2": 48.4}, "structure": {"cell": {"a": 3.703, "c": 6}, "sites": [["Ti", "1a", 0, 0, 0], ["Cu", "2d", "1/3", "2/3", 0.3656], ["P", "2d", "1/3", "2/3", 0.7627]], "relaxed_in": "r²SCAN", "starting_structure": "a calculated one, made by putting other elements into a structure from the Materials Project or the Crystallography Open Database and relaxing it with the learned potential PET-OMat"}, "ground_state": {"method": "r²SCAN", "program": "dft", "energy_above_hull_meV_per_atom": 0, "magnetic_order": "none"}, "notes_on_the_results": {"notes": ["The plasma frequency is 2.14 eV in the ab plane and 2.99 along c, with a root mean square of 2.46. On their own k-mesh, these sums have 0.18 states per eV and atom at the Fermi level.", "The resistivity times λ is 48.4 × 10⁻¹⁶ Ω m² in the ab plane and 25.7 along c, with a harmonic mean of 37.4."]}, "run_times": {"this_property": ["r²SCAN single point with band energies, 4 runs (5 atoms, 756 k-points): from 7 s (bands at 147 k-points) to 9 s (bands at 320 k-points) on 4 vCPUs (AMD EPYC), summing to 34 s.", "r²SCAN single point with band energies (5 atoms, 756 k-points, bands at 949 k-points): 9 s on 16 vCPUs (AMD EPYC).", "BoltzTraP2, band interpolation and Boltzmann transport, 3 runs (5 atoms, 5 bands): from 7 s (147 irreducible k-points) to 13 s (949 irreducible k-points) on 4 vCPUs (AMD EPYC), summing to 28 s.", "Together these used 6.5 vCPU-minutes."]}}